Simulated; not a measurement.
{"formula": "Cu2InBSe4", "space_group": "I-4", "property": "infrared spectrum", "method": {"name": "r²SCAN, from the harmonic vibrations at Γ and the Born charges", "program": "dft", "known_error": "In our tests of r²SCAN on 200 measured infrared and Raman lines of 41 crystals, half of the frequencies were within 1.6% and nine in ten within 7%, soft ones worst, but no intensity was compared with a measurement."}, "notes": ["By symmetry, the optical modes are 3A, seen in Raman spectra alone; and 6B + 6E, seen in both Raman and infrared spectra.", "Only a few kinds of bond are examined in naming a mode's motion, so it may also stretch others.", "The lines are at their harmonic, transverse frequencies. Stability away from Γ wasn't calculated. Intensities are areas, averaged over directions and for a mole of the formula as it's written. A relative one has the largest as 100, and is null where symmetry forbids the line. Brackets give the direction of the field that is absorbed. Only the main shares of the kinetic energy are given.", "The remaining notes are on the crystal's structure and ground state.", "r²SCAN puts Cu's and Ag's filled d levels too high, so such a compound's gap is typically 0.6 to 1.1 eV too narrow, and can close."], "values": {"infrared_active_lines": 12, "strongest_line_cm-1": 519, "its_intensity_km_per_mol": 766, "total_intensity_km_per_mol": 1608, "highest_polar_longitudinal_frequency_cm-1": 531, "lines": [{"frequency_cm-1": 60, "symmetry": "E (⊥ c)", "relative_intensity": 0, "raman_active": true, "kinetic_energy": "Cu 49%, Se 34%, In 16%"}, {"frequency_cm-1": 86, "symmetry": "B (∥ c)", "relative_intensity": 1, "raman_active": true, "kinetic_energy": "In 41%, Cu 35%, Se 23%"}, {"frequency_cm-1": 99, "symmetry": "B (∥ c)", "relative_intensity": 0, "raman_active": true, "kinetic_energy": "Cu 83%"}, {"frequency_cm-1": 104, "symmetry": "E (⊥ c)", "relative_intensity": 4, "raman_active": true, "kinetic_energy": "Cu 44%, In 28%, Se 26%"}, {"frequency_cm-1": 147, "symmetry": "E (⊥ c)", "relative_intensity": 20, "raman_active": true, "kinetic_energy": "Cu 56%, Se 38%", "motion": "stretches Cu–Se"}, {"frequency_cm-1": 184, "symmetry": "A", "relative_intensity": null, "raman_active": true, "kinetic_energy": "Se 100%", "motion": "stretches Cu–Se"}, {"frequency_cm-1": 186, "symmetry": "B (∥ c)", "relative_intensity": 15, "raman_active": true, "kinetic_energy": "Se 46%, Cu 38%, In 15%", "motion": "stretches Cu–Se"}, {"frequency_cm-1": 191, "symmetry": "A", "relative_intensity": null, "raman_active": true, "kinetic_energy": "Se 100%"}, {"frequency_cm-1": 191, "symmetry": "B (∥ c)", "relative_intensity": 4, "raman_active": true, "kinetic_energy": "Se 80%", "motion": "bends BSe₄ groups"}, {"frequency_cm-1": 193, "symmetry": "E (⊥ c)", "relative_intensity": 2, "raman_active": true, "kinetic_energy": "Se 68%, Cu 26%", "motion": "stretches Cu–Se"}, {"frequency_cm-1": 225, "symmetry": "A", "relative_intensity": null, "raman_active": true, "kinetic_energy": "Se 100%", "motion": "stretches B–Se symmetrically"}, {"frequency_cm-1": 225, "symmetry": "E (⊥ c)", "relative_intensity": 17, "raman_active": true, "kinetic_energy": "Se 74%, In 25%"}, {"frequency_cm-1": 246, "symmetry": "B (∥ c)", "relative_intensity": 5, "raman_active": true, "kinetic_energy": "Se 76%, In 17%", "motion": "bends BSe₄ groups"}, {"frequency_cm-1": 518, "symmetry": "B (∥ c)", "relative_intensity": 40, "raman_active": true, "kinetic_energy": "B 95%", "motion": "stretches B–Se antisymmetrically"}, {"frequency_cm-1": 519, "symmetry": "E (⊥ c)", "relative_intensity": 100, "raman_active": true, "kinetic_energy": "B 95%", "motion": "stretches B–Se antisymmetrically"}]}, "structure": {"cell": {"a": 5.515, "c": 10.827}, "sites": [["Cu", "2a", 0, 0, 0], ["Cu", "2c", 0, 0.5, 0.25], ["In", "2b", 0, 0, 0.5], ["B", "2d", 0, 0.5, 0.75], ["Se", "8g", 0.2059, 0.2615, 0.8579]], "relaxed_in": "r²SCAN", "starting_structure": "a calculated one from the Open Quantum Materials Database"}, "ground_state": {"method": "r²SCAN", "program": "dft", "energy_above_hull_meV_per_atom": 51, "magnetic_order": "none"}, "notes_on_the_results": {"notes": ["The Born charges, as means over directions and each element's atoms, are 0.89 for Cu, 2.95 for In, 1.76 for B and −1.62 for Se. A line's dipole needn't follow from the mean Born charges, since their principal values run from 0.54 to 1.09 for Cu and from −2.37 to −1.08 for Se."]}, "run_times": {"this_property": ["r²SCAN DFPT Γ-point phonons, permittivity and Born charges with their ground state (8 atoms, 128 k-points, 432-point k-mesh for the density and further k-points of its own for the field's response): 2.2 min on 16 vCPUs (AMD EPYC)."]}}